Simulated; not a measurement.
{"material": "Hf(0001) on Ta₂C(0001) (anti-CdI₂ structure)", "family": "metal films on conducting carbides and nitrides", "design": {"metal": "Hf(0001)", "substrate": "Ta2C(0001)"}, "interface": "Hf(0001) on Ta₂C(0001) (anti-CdI₂ structure)", "metal_structure": "hcp", "model": "A clean film on a clean face, at 0 K. It is strained to a common cell with at least six of its atoms to a layer, and never to a smaller one or a multiple of that, even where the two lattices match, so it usually meets the face at many different sites. The work of adhesion is the work to part them, or twice the metal's surface energy if that is less. The contact angle follows from it by the Young–Dupré equation.", "method": "r²SCAN+rVV10 with PAW at 450 eV, in the DFT code. The learned potential PET-MAD searched for the face's reconstruction and the film's placing, and DFT relaxed the lowest that it found, with the ceramic's lower half held and the film's outer layers rigid. There is no dipole correction. Each material's crystal and surface energy, and an insulator's band edges, were calculated once beforehand, and aren't among this design's timed runs.", "check_against_measurements": {"summary": "The work of adhesion was compared with published wetting, mostly read at second hand (Samsonov 1980, Xiao 1996, Nicholas 1998, Frage 2002, and others). Nearly all is of liquid drops, whose works were divided by 0.78, the median ratio of the liquids' measured tensions to the calculated surface energies. Only six pairs on these crystals were scored, too few for a verdict. Changes between Ag, Cu, Co and Ni on TiN were 0.89 J/m² off, against 1.68 for predicting none. The one change of substrate was 2.7 J/m² off, against a single doubtful angle for Co on ZrN, so the least change is supported only for a change of metal. On TiN and TiC, Ag, Cu, Co and Sn came out 0.5 to 1.2 J/m² too high. Pairs that reacted in the laboratory or were disputed were left out, though some are allowed here, such as Co on TiC. The angle was not scored, and the height is unchecked. Those six are all on the rock salt structure. Two that were found later, Cu on Mo₂C and Ag on Ti₂SnC, were missed by 0.1 and 0.2 J/m². The second was calculated to wet fully, so its value is just twice silver's surface energy. The other structures are unchecked, as are films of Sb, Bi and compounds.", "properties": {"work of adhesion": {"bar": "missed, with an error in a change of 1.30 J/m² where at most 0.45 was allowed, on 4 independent changes where 8 were needed", "least_change_taken_as_resolved": "1.5 J/m²"}}}, "work_of_adhesion_J_per_m2": 4.33, "work_to_part_J_per_m2": 4.6, "work_to_part_before_sides_relax_J_per_m2": 4.81, "work_to_part_by_PET_MAD_J_per_m2": 4.34, "given_back_as_sides_relax_J_per_m2": {"film": 0.14, "ceramic": 0.07}, "contact_angle_degrees": 0, "metal_surface_energy_J_per_m2": 2.17, "ceramic_surface_energy_mean_of_both_faces_J_per_m2": 3.41, "first_layer_above_highest_ceramic_atom_angstrom": 2.55, "first_layer_to_nearest_ceramic_atom": {"Hf–Ta": {"least_angstrom": 2.76, "mean_angstrom": 2.88, "film_atoms": 12, "film_atoms_near_the_least": 12, "near_means_within_angstrom": 0.35}, "Hf–C": {"least_angstrom": 3.8, "mean_angstrom": 3.98, "film_atoms": 12, "film_atoms_near_the_least": 11, "near_means_within_angstrom": 0.35}}, "in_the_top_angstrom_of_a_cell_of_the_bare_face": "1 Ta", "area_angstrom2": 108.4, "film_principal_strains": [0.0137, 0.0137], "angle_as_laid_between_film_shortest_in_plane_bond_and_face_shortest_repeat_degrees": 16.1, "k_mesh": [3, 3, 1], "crystals": ["Ta₂C is indexed in P-3m1, with a = 3.103 Å, c = 4.933 Å, as DFT relaxed it. It started from the Crystallography Open Database's entry 8101059, which PET-MAD relaxed first."], "structure_relaxed_by_PET_MAD": {"cell_angstrom": [[3.103, -10.748, 0.0], [10.86, -2.687, 0.0], [0.0, 0.0, 28.557]], "elements": ["Ta", "Ta", "Ta", "Ta", "Ta", "Ta", "Ta", "Ta", "Ta", "Ta", "Ta", "Ta", "Ta", "C", "C", "C", "C", "C", "C", "C", "C", "C", "C", "C", "C", "C", "Ta", "Ta", "Ta", "Ta", "Ta", "Ta", "Ta", "Ta", "Ta", "Ta", "Ta", "Ta", "Ta", "Ta", "Ta", "Ta", "Ta", "Ta", "Ta", "Ta", "Ta", "Ta", "Ta", "Ta", "Ta", "Ta", "C", "C", "C", "C", "C", "C", "C", "C", "C", "C", "C", "C", "C", "Ta", "Ta", "Ta", "Ta", "Ta", "Ta", "Ta", "Ta", "Ta", "Ta", "Ta", "Ta", "Ta", "Hf", "Hf", "Hf", "Hf", "Hf", "Hf", "Hf", "Hf", "Hf", "Hf", "Hf", "Hf", "Hf", "Hf", "Hf", "Hf", "Hf", "Hf", "Hf", "Hf", "Hf", "Hf", "Hf", "Hf", "Hf", "Hf", "Hf", "Hf", "Hf", "Hf", "Hf", "Hf", "Hf", "Hf", "Hf", "Hf", "Hf", "Hf", "Hf", "Hf", "Hf", "Hf", "Hf", "Hf", "Hf", "Hf", "Hf", "Hf"], "positions_angstrom": [[10.861, -9.854, 5.5], [7.758, -9.854, 5.5], [4.656, -9.854, 5.5], [9.31, -7.166, 5.5], [6.207, -7.166, 5.5], [3.104, -7.166, 5.5], [7.758, -4.479, 5.5], [4.656, -4.479, 5.5], [1.553, -4.479, 5.5], [6.207, -1.792, 5.5], [3.104, -1.792, 5.5], [10.861, -4.479, 5.5], [12.413, -12.541, 5.5], [12.412, -10.749, 6.71], [9.309, -10.749, 6.71], [6.206, -10.749, 6.71], [10.861, -8.062, 6.71], [7.758, -8.062, 6.71], [4.655, -8.062, 6.71], [9.309, -5.375, 6.71], [6.206, -5.375, 6.71], [3.104, -5.375, 6.71], [7.758, -2.688, 6.71], [4.655, -2.688, 6.71], [1.552, -2.688, 6.71], [0.001, -0.0, 6.71], [9.308, -8.957, 7.956], [6.206, -8.957, 7.956], [3.103, -8.957, 7.956], [7.757, -6.27, 7.956], [4.654, -6.27, 7.956], [12.411, -8.957, 7.956], [6.206, -3.583, 7.956], [3.103, -3.583, 7.956], [10.86, -6.27, 7.956], [7.757, -11.644, 7.956], [1.551, -0.896, 7.956], [9.308, -3.583, 7.956], [10.86, -11.644, 7.956], [10.868, -9.853, 10.423], [7.753, -9.867, 10.415], [4.661, -9.864, 10.389], [9.298, -7.159, 10.411], [6.216, -7.17, 10.396], [3.119, -7.166, 10.395], [7.752, -4.466, 10.39], [4.652, -4.483, 10.393], [1.539, -4.486, 10.399], [6.205, -1.787, 10.398], [3.093, -1.812, 10.386], [10.846, -4.476, 10.386], [12.422, -12.526, 10.398], [12.455, -10.745, 11.677], [9.301, -10.76, 11.683], [6.196, -10.792, 11.664], [10.854, -8.06, 11.683], [7.762, -8.058, 11.671], [4.708, -8.068, 11.637], [9.283, -5.33, 11.655], [6.212, -5.355, 11.623], [3.117, -5.396, 11.635], [7.743, -2.649, 11.642], [4.628, -2.71, 11.632], [1.517, -2.724, 11.647], [13.973, -13.424, 11.662], [9.302, -8.969, 12.924], [6.261, -9.027, 12.906], [3.202, -8.929, 12.873], [7.729, -6.241, 12.905], [4.707, -6.277, 12.9], [12.437, -8.945, 12.915], [6.195, -3.549, 12.893], [3.053, -3.635, 12.894], [10.761, -6.268, 12.907], [7.748, -11.72, 12.908], [1.521, -0.968, 12.838], [9.279, -3.489, 12.861], [10.892, -11.584, 12.929], [10.975, -9.58, 15.417], [13.114, -11.866, 15.509], [16.335, -10.75, 15.488], [12.667, -15.115, 15.52], [15.737, -13.848, 15.562], [18.781, -12.987, 15.419], [15.088, -17.184, 15.474], [18.054, -16.17, 15.463], [10.158, -12.793, 15.465], [17.172, -19.433, 15.457], [20.322, -18.539, 15.453], [11.86, -18.086, 15.441], [9.721, -10.899, 17.98], [12.027, -13.178, 17.988], [15.12, -12.2, 17.985], [11.269, -16.292, 17.99], [14.415, -15.377, 17.977], [17.504, -14.45, 17.985], [13.617, -18.496, 17.983], [16.73, -17.612, 18.002], [19.798, -16.726, 18.013], [12.804, -10.001, 17.988], [19.02, -19.833, 18.02], [18.241, -11.327, 17.983], [11.013, -9.549, 20.543], [13.34, -11.788, 20.543], [16.443, -10.893, 20.543], [12.565, -14.923, 20.543], [15.667, -14.028, 20.543], [18.77, -13.132, 20.543], [14.892, -17.163, 20.543], [17.995, -16.267, 20.543], [10.238, -12.684, 20.543], [17.219, -19.402, 20.543], [20.322, -18.506, 20.543], [11.789, -18.058, 20.543], [9.72, -10.893, 23.057], [12.048, -13.132, 23.057], [15.15, -12.236, 23.057], [11.272, -16.267, 23.057], [14.375, -15.371, 23.057], [17.478, -14.475, 23.057], [13.599, -18.506, 23.057], [16.702, -17.61, 23.057], [19.805, -16.715, 23.057], [12.823, -9.997, 23.057], [19.029, -19.85, 23.057], [18.253, -11.34, 23.057]]}, "structure_relaxed_by_DFT": {"cell_angstrom": [[3.103, -10.748, 0.0], [10.86, -2.687, 0.0], [0.0, 0.0, 28.557]], "elements": ["Ta", "Ta", "Ta", "Ta", "Ta", "Ta", "Ta", "Ta", "Ta", "Ta", "Ta", "Ta", "Ta", "C", "C", "C", "C", "C", "C", "C", "C", "C", "C", "C", "C", "C", "Ta", "Ta", "Ta", "Ta", "Ta", "Ta", "Ta", "Ta", "Ta", "Ta", "Ta", "Ta", "Ta", "Ta", "Ta", "Ta", "Ta", "Ta", "Ta", "Ta", "Ta", "Ta", "Ta", "Ta", "Ta", "Ta", "C", "C", "C", "C", "C", "C", "C", "C", "C", "C", "C", "C", "C", "Ta", "Ta", "Ta", "Ta", "Ta", "Ta", "Ta", "Ta", "Ta", "Ta", "Ta", "Ta", "Ta", "Hf", "Hf", "Hf", "Hf", "Hf", "Hf", "Hf", "Hf", "Hf", "Hf", "Hf", "Hf", "Hf", "Hf", "Hf", "Hf", "Hf", "Hf", "Hf", "Hf", "Hf", "Hf", "Hf", "Hf", "Hf", "Hf", "Hf", "Hf", "Hf", "Hf", "Hf", "Hf", "Hf", "Hf", "Hf", "Hf", "Hf", "Hf", "Hf", "Hf", "Hf", "Hf", "Hf", "Hf", "Hf", "Hf", "Hf", "Hf"], "positions_angstrom": [[10.861, -9.854, 5.5], [7.758, -9.854, 5.5], [4.656, -9.854, 5.5], [9.31, -7.166, 5.5], [6.207, -7.166, 5.5], [3.104, -7.166, 5.5], [7.758, -4.479, 5.5], [4.656, -4.479, 5.5], [1.553, -4.479, 5.5], [6.207, -1.792, 5.5], [3.104, -1.792, 5.5], [10.861, -4.479, 5.5], [12.413, -12.541, 5.5], [12.412, -10.749, 6.71], [9.309, -10.749, 6.71], [6.206, -10.749, 6.71], [10.861, -8.062, 6.71], [7.758, -8.062, 6.71], [4.655, -8.062, 6.71], [9.309, -5.375, 6.71], [6.206, -5.375, 6.71], [3.104, -5.375, 6.71], [7.758, -2.688, 6.71], [4.655, -2.688, 6.71], [1.552, -2.688, 6.71], [0.001, -0.0, 6.71], [9.308, -8.957, 7.956], [6.206, -8.957, 7.956], [3.103, -8.957, 7.956], [7.757, -6.27, 7.956], [4.654, -6.27, 7.956], [12.411, -8.957, 7.956], [6.206, -3.583, 7.956], [3.103, -3.583, 7.956], [10.86, -6.27, 7.956], [7.757, -11.644, 7.956], [1.551, -0.896, 7.956], [9.308, -3.583, 7.956], [10.86, -11.644, 7.956], [10.871, -9.846, 10.429], [7.758, -9.864, 10.428], [4.665, -9.856, 10.419], [9.301, -7.156, 10.428], [6.215, -7.163, 10.419], [3.118, -7.157, 10.421], [7.752, -4.463, 10.419], [4.655, -4.478, 10.425], [1.547, -4.475, 10.426], [6.21, -1.788, 10.422], [3.1, -1.804, 10.419], [10.851, -4.471, 10.424], [12.425, -12.526, 10.425], [12.444, -10.735, 11.667], [9.307, -10.751, 11.665], [6.21, -10.781, 11.661], [10.853, -8.061, 11.667], [7.77, -8.054, 11.66], [4.708, -8.061, 11.644], [9.285, -5.335, 11.661], [6.21, -5.355, 11.631], [3.115, -5.386, 11.644], [7.746, -2.646, 11.652], [4.635, -2.705, 11.639], [1.52, -2.716, 11.66], [13.974, -13.417, 11.664], [9.306, -8.968, 12.927], [6.281, -9.013, 12.908], [3.194, -8.909, 12.886], [7.735, -6.245, 12.915], [4.702, -6.273, 12.913], [12.426, -8.942, 12.927], [6.197, -3.543, 12.913], [3.055, -3.629, 12.914], [10.764, -6.278, 12.915], [7.764, -11.704, 12.921], [1.539, -0.95, 12.859], [9.276, -3.492, 12.886], [10.886, -11.576, 12.926], [10.974, -9.583, 15.434], [13.133, -11.874, 15.512], [16.347, -10.77, 15.491], [12.639, -15.098, 15.53], [15.71, -13.907, 15.568], [18.765, -12.985, 15.444], [15.07, -17.186, 15.5], [18.066, -16.181, 15.456], [10.159, -12.759, 15.493], [17.159, -19.459, 15.464], [20.331, -18.541, 15.42], [11.882, -18.08, 15.45], [9.693, -10.885, 17.92], [12.023, -13.169, 17.933], [15.127, -12.208, 17.925], [11.281, -16.273, 17.953], [14.402, -15.386, 17.926], [17.484, -14.448, 17.937], [13.629, -18.526, 17.92], [16.731, -17.622, 17.962], [19.788, -16.731, 17.972], [12.798, -10.026, 17.941], [19.024, -19.832, 17.972], [18.252, -11.304, 17.928], [11.012, -9.549, 20.495], [13.339, -11.788, 20.495], [16.442, -10.893, 20.495], [12.563, -14.923, 20.495], [15.666, -14.028, 20.495], [18.769, -13.132, 20.495], [14.89, -17.163, 20.495], [17.993, -16.267, 20.495], [10.236, -12.684, 20.495], [17.218, -19.402, 20.495], [20.32, -18.506, 20.495], [11.788, -18.058, 20.495], [9.719, -10.893, 23.009], [12.046, -13.132, 23.009], [15.149, -12.236, 23.009], [11.27, -16.267, 23.009], [14.373, -15.371, 23.009], [17.476, -14.475, 23.009], [13.598, -18.506, 23.009], [16.7, -17.61, 23.009], [19.803, -16.715, 23.009], [12.822, -9.997, 23.009], [19.028, -19.85, 23.009], [18.252, -11.34, 23.009]]}, "work_of_adhesion_is_capped": "The calculated work to part is larger than the metal's own work of cohesion, so the work of adhesion is the latter. The work to part is the interface's, and a margin of under about 0.1 J/m² doesn't settle which would break first.", "run_times": ["search of a film's placings with PET-MAD (126 atoms): 73 s on 16 vCPUs (AMD EPYC).", "r²SCAN+rVV10 relaxation of a slab, 5 runs (48 to 126 atoms): 73 to 684 s each on 16 vCPUs (AMD EPYC, Intel Xeon)."]}